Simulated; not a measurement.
{"property": "hyperfine couplings of a paramagnetic defect, as ESR and ENDOR would see them", "host": "crystalline InGaZnO₄, with Ga and Zn ordered in rows", "formula": "InGaZnO4", "defect": "Cr on a site of Ga", "symbol": "Cr_Ga", "charge": 1, "spin_S": "1", "method": "Every coupling is calculated by DFT, and not measured, in the plane-wave PAW program VASP 6.6.1 (a patched build), with the tensors as in Szász, Hornos, Marsman and Gali (Phys. Rev. B 88, 075202). Each is under its method's name: the screened hybrid HSE06; DD-PBE0, an unscreened hybrid with a share of 1/ε∞ = 0.247 of exact exchange (with ε∞ from r²SCAN in our DFT code); the meta-GGA r²SCAN; or the GGA PBEsol. With less exact exchange a trapped carrier tends to spread further. The cell has 168 sites, on r²SCAN's lattice from our DFT code, with the Γ point alone, a cutoff of 405 eV and the PAW files Cr_pv, Ga_d_GW, In_d, O and Zn_GW. The starting structure and the spin came from an earlier search over sites, shapes and spins, in r²SCAN and HSE06 in our DFT code. HSE06 relaxed it at that spin, aiming at forces under 0.05 eV/Å. Each method was then made self-consistent at that one structure and spin, from HSE06's orbitals. The contact term includes VASP's perturbative term for the core's polarisation at Cr and O, which VASP finds with a GGA's potential in every method. It leaves out the frozen core's polarisation at Ga, In and Zn. No zero-field splitting is given, since this method can't give one for spins on heavier atoms or on separate anions. The calculation is scalar-relativistic, with no spin–orbit coupling, and so has no g shift and no orbital term. It has no vibrations either. Nuclear spins, moments and abundances are from EasySpin's table, after Stone (IAEA INDC(NDS)-0658 and 0650). For Zn the quadrupole moment is from Stone's later table (INDC(NDS)-0833).", "lab_check": "For transition-metal guests' own nuclei, the method missed its check against 28 measured couplings: HSE06's median error in a coupling's size was 39%, with 8 within 30%. DD-PBE0's was 39%, r²SCAN's 51% and PBEsol's 48%. Even the 16 d³ and d⁵ ions of V to Fe, which have little orbital moment, were all too small in size in HSE06, by 30 to 57%. The 5 d⁷ and d⁸ ions of Co, Ni and Cu, whose orbital term is left out, were all too large, by 15 to 216%. For nuclei other than transition-metal guests' own, the method passed its check against 73 measured couplings of 45 centres: HSE06's median error in a coupling's size was 7%, with 65 within 30%. DD-PBE0's was 7%, r²SCAN's 10% and PBEsol's 19%. HSE06's median error in 16 measured quadrupole couplings' sizes was 8%, and 58 of 71 centres had the point group of their source's model. Signs weren't checked, and many of the measured values were read from abstracts or from others' tables. Another 8 measured centres have no finished calculation.", "known_error": "In tests in HSE06 on a few centres, the largest coupling of the atom with the most spin changed by up to 7% in a cell twice as large (5 centres, in SiC, AlN, Si₃N₄ and HfO₂), by up to 3% with a higher cutoff and finer grids (9 centres), and by under 1% when relaxed further (10). In the first two of those tests, weaker couplings changed by up to 11% and 6%. All of those were at the Γ point. For five more centres in smaller cells of InGaZnO₄, In₂O₃ and ZnO, three of them at a mean-value point, the higher cutoff and finer grids changed none by over 4%. In narrower gaps the spin reaches further, and the errors are larger: for Se⁺ in Si, in PBEsol, 512 sites on a mesh changed the nearest Si's coupling by about 20%, and a weaker one by over a factor of two. Each PAW file was tested on a few small radicals or free ions, against all-electron X2C in PySCF in the same functional, with the coupling's operator by our own code. Each isotope below has VASP's error in a for the worst test with s-like spin, and for the worst with pure p or d spin, whose a comes from polarisation alone, where there was such a test. Those errors are percentages of the all-electron HSE06 value, and a positive one lies on the side away from zero. With p or d spin, much of r²SCAN's and PBEsol's difference from HSE06 in a is this error in the core's treatment, so b and the atoms' spins compare the functionals more fairly. The field gradients weren't tested in that way. Quadrupole couplings of B, Zn, Ga, Ge and In may be somewhat off. Searching 47 defects again, with three times the random moves, found a state that was over 0.1 eV lower at 5 of their 154 stable charges (3%), all in oxides.", "definitions": "Couplings are for H = S·A·I, with the state's whole spin S, and include the sign of the isotope's magnetic moment. The isotropic part a is the contact term. The axial part b is half of the dipolar principal value of largest size, so an axial tensor has a + 2b along its axis and a − b across it. At g = 2, 28.0 MHz splits a line by 1 mT. Vzz is the electric field gradient's principal value of largest size, and η is |Vxx − Vyy|/|Vzz|. In the methods other than HSE06, b and Vzz are from the principal values whose axes lie nearest to HSE06's. An atom's spin is the net spin, in electrons, of all the space that is nearer to it than to any other atom, so a vacancy's is shared among its neighbours. The parts by angular momentum are those within its PAW sphere, which misses much of a diffuse orbital and can take in some of a neighbour's. Places are in Å from the defect's middle. They and the axes are in the Cartesian frame of the primitive cell below. A small v is a vacancy.", "notes": ["For Cr in r²SCAN we replaced the core term by that atom's d spin times the ratio of the two in the other methods. ", "Spin lies in the d shell of Cr. Except in high-spin d⁵ and octahedral d³, the missing orbital term can change its couplings by up to a factor of three, or even their sign."], "structure_in_HSE06": {"in_words": "One Cr lies on a 5-fold site of Ga, with 5 O at 1.75 to 2.09 Å.", "atoms_as_element_x_y_z_spin": ["Cr 0.00 0.00 0.00 1.95", "O 1.51 0.87 -0.15 0.00", "O -1.54 0.94 -0.17 0.01", "O 0.04 -1.80 -0.16 0.01", "O -0.03 -0.02 1.90 0.02", "O 0.04 0.02 -2.09 0.00"]}, "spin_on_all_atoms_by_element": {"HSE06": {"Cr": 1.95, "Ga": 0.01, "In": 0.01, "O": 0.04, "Zn": 0.0}, "DD-PBE0": {"Cr": 1.94, "Ga": 0.01, "In": 0.01, "O": 0.04, "Zn": 0.0}, "r²SCAN": {"Cr": 1.9, "Ga": 0.01, "In": 0.01, "O": 0.08, "Zn": 0.0}, "PBEsol": {"Cr": 1.82, "Ga": 0.01, "In": 0.01, "O": 0.15, "Zn": 0.01}}, "isotopes": {"⁵³Cr": {"I": "3/2", "γ/2π_MHz/T": -2.411, "Q_barn": -0.15, "natural_abundance_percent": 9.501, "tests_on_radicals": {"with pure d spin": {"all_electron_a_in_HSE06_MHz": 62.9, "VASP's_error_percent": {"HSE06": 1, "r²SCAN": 27, "PBEsol": 7}}}}, "⁶⁹Ga": {"I": "3/2", "γ/2π_MHz/T": 10.248, "Q_barn": 0.171, "natural_abundance_percent": 60.108, "tests_on_radicals": {"with s-like spin": {"all_electron_a_in_HSE06_MHz": 1783, "VASP's_error_percent": {"HSE06": -1, "r²SCAN": -3, "PBEsol": 0}}, "with pure p spin": {"all_electron_a_in_HSE06_MHz": -310, "VASP's_error_percent": {"HSE06": 22, "r²SCAN": 31, "PBEsol": 5}}, "VASP's_error_in_b_in_HSE06_percent": -2}}, "¹¹⁵In": {"I": "9/2", "γ/2π_MHz/T": 9.386, "Q_barn": 0.77, "natural_abundance_percent": 95.71, "tests_on_radicals": {"with s-like spin": {"all_electron_a_in_HSE06_MHz": 3007, "VASP's_error_percent": {"HSE06": -3, "r²SCAN": 0, "PBEsol": 1}}, "with pure p spin": {"all_electron_a_in_HSE06_MHz": -489, "VASP's_error_percent": {"HSE06": -3, "r²SCAN": 2, "PBEsol": -2}}, "VASP's_error_in_b_in_HSE06_percent": 0}}, "¹⁷O": {"I": "5/2", "γ/2π_MHz/T": -5.774, "Q_barn": -0.0256, "natural_abundance_percent": 0.038, "tests_on_radicals": {"with s-like spin": {"all_electron_a_in_HSE06_MHz": -275, "VASP's_error_percent": {"HSE06": 3, "r²SCAN": 15, "PBEsol": 6}}, "with pure p spin": {"all_electron_a_in_HSE06_MHz": -58.8, "VASP's_error_percent": {"HSE06": 5, "r²SCAN": 69, "PBEsol": 19}}, "VASP's_error_in_b_in_HSE06_percent": 2}}, "⁶⁷Zn": {"I": "5/2", "γ/2π_MHz/T": 2.669, "Q_barn": 0.122, "natural_abundance_percent": 4.1, "tests_on_radicals": {"with s-like spin": {"all_electron_a_in_HSE06_MHz": 577, "VASP's_error_percent": {"HSE06": -2, "r²SCAN": -1, "PBEsol": 0}}, "VASP's_error_in_b_in_HSE06_percent": 3}}}, "about_the_shells": "No symmetry was imposed on the runs. The approximate point group has those of the crystal's operations that keep the nearby atoms within 0.07 Å (0.2 Å in a flexible network, if its bonds match), and the main spins and their couplings within 15%, in HSE06 or on a mesh if one was run. Spins and tensors are averaged over it, since the supercell and its k-point often have less symmetry than the defect. Where they split like nuclei by more than that, the group found is too low. A shell is the nuclei of one element that lie about as far from the defect's middle and whose principal values match within about 5% of the largest, by symmetry or by chance. Its values are their mean, and its place, neighbours and axis are those of one of them. Only the defect's own atoms, those with the most spin and the most strongly coupled are given, and none that lies nearly as close to the defect's image in the next cell. The values are for one frozen structure, whose spin can be gathered on fewer atoms than ESR finds. A real centre that hops or tunnels between like distortions shows their average, and one on another of the host's sites may differ.", "approximate_point_group": "Cs", "shells": [{"nucleus": "⁵³Cr", "count": 1, "role": "the defect's own and the one with the most spin in HSE06", "place_Å": "0.00 0.00 0.00", "neighbours": "5 O at 1.75 to 2.09 Å", "spin_on_each_atom": {"HSE06": 1.949, "DD-PBE0": 1.944, "r²SCAN": 1.904, "PBEsol": 1.821}, "spin_in_its_sphere_in_HSE06": {"s": 0.016, "p": 0.011, "d": 1.933}, "isotropic_a_MHz": {"HSE06": 26.2, "DD-PBE0": 26.4, "r²SCAN": 23.0, "PBEsol": 24.8}, "core's_part_of_a_in_HSE06_MHz": 54.9, "axial_b_MHz": {"HSE06": -11.9, "DD-PBE0": -11.9, "r²SCAN": -11.0, "PBEsol": -11.0}, "principal_values_in_HSE06_MHz": [39.0, 37.4, 2.38], "axis_of_b_in_HSE06": "0.02 0.01 1.00", "quadrupole_coupling_eQVzz/h_MHz": {"HSE06": 31.5, "DD-PBE0": 31.5, "r²SCAN": 28.1, "PBEsol": 27.6}, "η_in_HSE06": 0.17}, {"nucleus": "⁶⁹Ga", "count": 1, "place_Å": "1.61 0.93 -2.58", "from_the_nearest_atom_with_the_most_spin_Å": 3.18, "neighbours": "4 O at 1.87 to 1.88 Å", "spin_on_each_atom": {"HSE06": 0.004, "DD-PBE0": 0.004, "r²SCAN": 0.006, "PBEsol": 0.008}, "spin_in_its_sphere_in_HSE06": {"s": 0.002, "p": 0.002}, "isotropic_a_MHz": {"HSE06": 18.5, "DD-PBE0": 18.5, "r²SCAN": 28.1, "PBEsol": 42.3}, "axial_b_MHz": {"HSE06": 1.24, "DD-PBE0": 1.25, "r²SCAN": 1.29, "PBEsol": 1.4}, "principal_values_in_HSE06_MHz": [21.0, 17.4, 17.1], "axis_of_b_in_HSE06": "-0.51 -0.30 0.81", "quadrupole_coupling_eQVzz/h_MHz": {"HSE06": 9.23, "DD-PBE0": 9.26, "r²SCAN": 9.06, "PBEsol": 8.59}, "η_in_HSE06": 0.36}, {"nucleus": "¹¹⁵In", "count": 2, "place_Å": "-0.01 -1.92 3.06", "from_the_nearest_atom_with_the_most_spin_Å": 3.61, "neighbours": "6 O at 2.14 to 2.23 Å", "spin_on_each_atom": {"HSE06": 0.003, "DD-PBE0": 0.003, "r²SCAN": 0.003, "PBEsol": 0.005}, "spin_in_its_sphere_in_HSE06": {"s": 0.001, "p": 0.001}, "isotropic_a_MHz": {"HSE06": 15.1, "DD-PBE0": 14.9, "r²SCAN": 24.2, "PBEsol": 38.8}, "axial_b_MHz": {"HSE06": 1.24, "DD-PBE0": 1.25, "r²SCAN": 1.37, "PBEsol": 1.6}, "principal_values_in_HSE06_MHz": [17.6, 14.0, 13.8], "axis_of_b_in_HSE06": "0.01 -0.66 0.75", "quadrupole_coupling_eQVzz/h_MHz": {"HSE06": 151, "DD-PBE0": 150, "r²SCAN": 143, "PBEsol": 145}, "η_in_HSE06": 0.97}, {"nucleus": "¹¹⁵In", "count": 1, "place_Å": "1.67 0.96 3.06", "from_the_nearest_atom_with_the_most_spin_Å": 3.61, "neighbours": "6 O at 2.16 to 2.27 Å", "spin_on_each_atom": {"HSE06": 0.003, "DD-PBE0": 0.003, "r²SCAN": 0.004, "PBEsol": 0.004}, "spin_in_its_sphere_in_HSE06": {"s": 0.001, "p": 0.002}, "isotropic_a_MHz": {"HSE06": 14.2, "DD-PBE0": 13.9, "r²SCAN": 22.9, "PBEsol": 29.9}, "axial_b_MHz": {"HSE06": 1.27, "DD-PBE0": 1.28, "r²SCAN": 1.39, "PBEsol": 1.62}, "principal_values_in_HSE06_MHz": [16.7, 13.0, 12.8], "axis_of_b_in_HSE06": "0.57 0.33 0.76", "quadrupole_coupling_eQVzz/h_MHz": {"HSE06": 210, "DD-PBE0": 210, "r²SCAN": 200, "PBEsol": 203}, "η_in_HSE06": 0.52}, {"nucleus": "¹⁷O", "count": 1, "place_Å": "1.51 0.87 -0.15", "from_the_nearest_atom_with_the_most_spin_Å": 1.75, "neighbours": "1 Cr at 1.75 Å and 2 Zn at 2.04 Å", "spin_on_each_atom": {"HSE06": -0.005, "DD-PBE0": -0.003, "r²SCAN": 0.003, "PBEsol": 0.024}, "spin_in_its_sphere_in_HSE06": {"s": -0.001, "p": -0.021}, "isotropic_a_MHz": {"HSE06": 2.08, "DD-PBE0": 2.04, "r²SCAN": 0.59, "PBEsol": 1.49}, "core's_part_of_a_in_HSE06_MHz": -1.31, "axial_b_MHz": {"HSE06": -7.11, "DD-PBE0": -7.09, "r²SCAN": -6.88, "PBEsol": -6.66}, "principal_values_in_HSE06_MHz": [-12.1, 10.9, 7.53], "axis_of_b_in_HSE06": "0.02 0.01 1.00", "quadrupole_coupling_eQVzz/h_MHz": {"HSE06": 5.52, "DD-PBE0": 5.52, "r²SCAN": 5.39, "PBEsol": 5.02}, "η_in_HSE06": 0.29}, {"nucleus": "¹⁷O", "count": 2, "place_Å": "0.04 -1.80 -0.16", "from_the_nearest_atom_with_the_most_spin_Å": 1.81, "neighbours": "1 Cr at 1.81 Å, 1 Ga at 1.95 Å and 1 Zn at 2.06 Å", "spin_on_each_atom": {"HSE06": 0.008, "DD-PBE0": 0.009, "r²SCAN": 0.015, "PBEsol": 0.032}, "spin_in_its_sphere_in_HSE06": {"s": -0.001, "p": -0.007}, "isotropic_a_MHz": {"HSE06": 2.02, "DD-PBE0": 1.97, "r²SCAN": -0.15, "PBEsol": 1.11}, "core's_part_of_a_in_HSE06_MHz": -0.19, "axial_b_MHz": {"HSE06": -5.37, "DD-PBE0": -5.36, "r²SCAN": -5.35, "PBEsol": -5.42}, "principal_values_in_HSE06_MHz": [9.68, -8.73, 5.09], "axis_of_b_in_HSE06": "-0.01 -0.05 1.00", "quadrupole_coupling_eQVzz/h_MHz": {"HSE06": 6.15, "DD-PBE0": 6.14, "r²SCAN": 6.01, "PBEsol": 5.69}, "η_in_HSE06": 0.28}, {"nucleus": "¹⁷O", "count": 1, "place_Å": "-0.03 -0.02 1.90", "from_the_nearest_atom_with_the_most_spin_Å": 1.9, "neighbours": "1 Cr at 1.90 Å and 3 In at 2.23 to 2.27 Å", "spin_on_each_atom": {"HSE06": 0.022, "DD-PBE0": 0.023, "r²SCAN": 0.033, "PBEsol": 0.033}, "spin_in_its_sphere_in_HSE06": {"s": -0.001, "p": 0.004}, "isotropic_a_MHz": {"HSE06": 2.37, "DD-PBE0": 2.34, "r²SCAN": -0.35, "PBEsol": 2.16}, "core's_part_of_a_in_HSE06_MHz": 0.57, "axial_b_MHz": {"HSE06": 2.22, "DD-PBE0": 2.18, "r²SCAN": 1.51, "PBEsol": 2.03}, "principal_values_in_HSE06_MHz": [6.8, 0.63, -0.32], "axis_of_b_in_HSE06": "-0.02 -0.01 1.00", "quadrupole_coupling_eQVzz/h_MHz": {"HSE06": -2.03, "DD-PBE0": -2.01, "r²SCAN": -1.81, "PBEsol": -1.67}, "η_in_HSE06": 0.08}, {"nucleus": "⁶⁷Zn", "count": 2, "place_Å": "-0.04 -1.91 -2.60", "from_the_nearest_atom_with_the_most_spin_Å": 3.23, "neighbours": "4 O at 1.96 to 2.01 Å", "spin_on_each_atom": {"HSE06": 0.003, "DD-PBE0": 0.003, "r²SCAN": 0.003, "PBEsol": 0.004}, "spin_in_its_sphere_in_HSE06": {"s": 0.001, "p": 0.001}, "isotropic_a_MHz": {"HSE06": 2.8, "DD-PBE0": 2.8, "r²SCAN": 3.81, "PBEsol": 4.95}, "axial_b_MHz": {"HSE06": 0.21, "DD-PBE0": 0.21, "r²SCAN": 0.21, "PBEsol": 0.22}, "principal_values_in_HSE06_MHz": [3.22, 2.63, 2.54], "axis_of_b_in_HSE06": "0.00 0.60 0.80", "quadrupole_coupling_eQVzz/h_MHz": {"HSE06": -5.87, "DD-PBE0": -5.89, "r²SCAN": -5.9, "PBEsol": -6.05}, "η_in_HSE06": 0.5}], "agreement_between_methods": {"about": "Each is against HSE06. The overlap is 1 − Σ|s − s′|/Σ(|s| + |s′|) over all atoms, and is 1 where their spins are the same. The counts and the mean are over the shells above that have a principal value of 5 MHz or more in HSE06, and the mean is of the changes' sizes, in the principal value whose axis lies nearest to that of HSE06's largest. DD-PBE0 has nearly HSE06's share of exact exchange in this host, so their agreement is little test.", "DD-PBE0": {"overlap_of_the_atoms'_spins": 1.0, "shells_with_the_same_sign_of_a": "7 of 7", "same_strongest_shell": true, "mean_change_in_the_largest_principal_value_percent": 1}, "r²SCAN": {"overlap_of_the_atoms'_spins": 0.98, "shells_with_the_same_sign_of_a": "5 of 7", "same_strongest_shell": true, "mean_change_in_the_largest_principal_value_percent": 37}, "PBEsol": {"overlap_of_the_atoms'_spins": 0.94, "shells_with_the_same_sign_of_a": "7 of 7", "same_strongest_shell": false, "mean_change_in_the_largest_principal_value_percent": 56}}, "host_crystal": {"space_group": "P2/m", "primitive_cell_Å": ["6.6346 0.0248 0.0275", "-1.6479 2.8543 0.0000", "1.6985 0.9806 8.6074"], "supercell_matrix": [[-2, -3, 1], [0, 3, -1], [-1, -3, -1]], "nearest_image_Å": 13.2}, "run_times": ["a rough start in PBEsol or PBEsol+U, an HSE06 relaxation, and the couplings in HSE06 and then in the three other methods, in VASP (168 atoms): 8,710 s on 32 vCPUs (AMD EPYC)."]}